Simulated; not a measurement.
{"formula": "Ba2SiO2S2", "space_group": "P2_1/m", "property": "electric field gradients and quadrupole couplings", "method": {"name": "r²SCAN", "program": "dft", "known_error": "In our tests on 74 crystals, 83 quadrupole couplings of various elements lay typically 10% from the measured ones, and within 25% four times in five, though small ones can be far off."}, "notes": ["The gradients are for atoms at rest. Vzz is the tensor's principal value of largest size. A coupling is the size of eQVzz/h, for the isotope's tabulated quadrupole moment Q (Stone, IAEA, INDC(NDS)-0833, 2021). A site's number counts its element's sites in the structure's order.", "The remaining notes are on the crystal's structure and ground state.", "The gap in r²SCAN is typically 20 to 30% too narrow, by our tests."], "caution": "Some of these results are doubtful; see the notes after them.", "structure": {"cell": {"a": 6.563, "b": 6.146, "c": 8.085, "beta": 108.3}, "sites": [["Ba", "2e", 0.1901, 0.25, 0.0265], ["Ba", "2e", 0.2257, 0.25, 0.5549], ["Si", "2e", 0.7896, 0.25, 0.2068], ["O", "4f", 0.0596, 0.5337, 0.7473], ["S", "2e", 0.5921, 0.25, 0.3718], ["S", "2e", 0.6354, 0.25, 0.9317]], "relaxed_in": "r²SCAN", "starting_structure": "a calculated one from the Open Quantum Materials Database"}, "values": {"sites": {"Ba1": {"Vzz_1e21_V_per_m2": 5.98, "asymmetry": 0.7, "isotope": "137Ba", "quadrupole_coupling_size_MHz": 34.1, "highest_NQR_line_MHz": 18.4}, "Ba2": {"Vzz_1e21_V_per_m2": 5.85, "asymmetry": 0.94, "isotope": "137Ba", "quadrupole_coupling_size_MHz": 33.4, "highest_NQR_line_MHz": 19.0}, "Si": {"Vzz_1e21_V_per_m2": -2.56, "asymmetry": 0.75}, "O": {"Vzz_1e21_V_per_m2": 2.97, "asymmetry": 0.16, "Vzz_axis": "towards a neighbouring Si", "isotope": "17O", "quadrupole_coupling_size_MHz": 1.84, "highest_NQR_line_MHz": 0.549}, "S1": {"Vzz_1e21_V_per_m2": 8.95, "asymmetry": 0.17, "isotope": "33S", "quadrupole_coupling_size_MHz": 15.0, "highest_NQR_line_MHz": 7.55}, "S2": {"Vzz_1e21_V_per_m2": 8.74, "asymmetry": 0.36, "isotope": "33S", "quadrupole_coupling_size_MHz": 14.7, "highest_NQR_line_MHz": 7.5}}}, "ground_state": {"method": "r²SCAN", "program": "dft", "energy_above_hull_meV_per_atom": 110, "magnetic_order": "none"}, "notes_on_the_results": {"notes": ["By Löwdin's projections, O's p orbital along the axis of Vzz holds 1.64 electrons, and the two across it 1.72 each on average. These counts move charge from anions to cations, so they compare only between sites with like neighbours, and to about 0.03 electron. In our tests an imbalance of under 0.2 electron followed the gradient poorly.", "Where the asymmetry is near 1, Vzz's sign and axis say little."]}, "run_times": {"this_property": ["r²SCAN single point with electric field gradients (14 atoms, 120 k-points): 18 s on 4 vCPUs (AMD EPYC).", "r²SCAN single point (14 atoms, 120 k-points): 31 s on 4 vCPUs (AMD EPYC).", "Together these used 3.3 vCPU-minutes."]}}